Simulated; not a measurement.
{"formula": "Ra2FeWO6", "space_group": "I4/mmm", "property": "band gap", "method": {"name": "HSE06, without phonons or spin–orbit coupling, but for the values that name the coupling", "program": "dft", "known_error": "In our tests on 44 magnetic insulators of 3d metals, HSE06 missed the measured gap, mostly an edge of absorption, by 0.7 eV on average, and was usually too wide."}, "notes": ["Whether the gap is direct is judged in the zone of the magnetic cell, which is twice as large as the crystal's primitive cell and folds its bands.", "That is with the moments along c, and is only an estimate, since a magnet's band edges may be other states in the two methods.", "The remaining notes are on the crystal's structure and ground state.", "Nearly all the compounds of Ra from which the hull is built are copies of like elements' compounds, so a missing competing phase is likelier than usual.", "r²SCAN+U can choose the wrong magnetic order, or give one to a crystal that really has none."], "caution": "The crystal's structure or ground state is in some doubt; see the notes after the results.", "values": {"band_gap_eV": 2.37, "gap_type": "direct", "least_direct_gap_eV": 2.37, "band_gap_with_spin_orbit_eV": 2.35, "sizes_of_the_largest_moments_within_atomic_spheres_μB": {"Fe": 3.47}}, "structure": {"cell": {"a": 5.954, "c": 8.046}, "sites": [["Ra", "4d", 0, 0.5, 0.25], ["Fe", "2a", 0, 0, 0], ["W", "2b", 0, 0, 0.5], ["O", "4e", 0, 0, 0.2576], ["O", "8h", 0.2708, 0.2708, 0]], "relaxed_in": "r²SCAN+U (U = 2.5 eV on Fe and 3 eV on W)", "starting_structure": "a guess, made by putting other elements into another crystal's structure, with its cell estimated from like compounds, by learned potentials and a fit to DFT's volumes"}, "ground_state": {"method": "r²SCAN+U", "program": "dft", "energy_above_hull_meV_per_atom": 0, "band_gap_eV": 2.0, "band_gap_with_spin_orbit_eV": 1.98, "magnetic_order": "antiferromagnetic"}, "notes_on_the_results": {"notes": ["The gap with spin–orbit coupling is HSE06's, less the 0.02 eV that the coupling takes from the gap in r²SCAN+U on this structure.", "The remaining notes are on the crystal's structure and ground state.", "The lowest calculated mixture of competing phases rests on the fitted energy of Fe, with which that metal's compounds are usually off by 0.1 eV for each of its atoms, and seldom by over 0.3. Alloys and other metal-rich compounds of Fe are left out in r²SCAN+U, and one of them might lower the mixture."]}, "run_times": {"this_property": ["HSE06 single point with band energies, 2 runs (20 atoms, 24 k-points, bands at 3 k-points, spin-polarised): 46 to 86 s each on 32 vCPUs (Intel Xeon).", "PBEsol+U single point, 2 runs (20 atoms, 15 k-points, spin-polarised): 10 to 11 s each on 4 vCPUs (AMD EPYC).", "PBEsol+U search for the lowest filling of the orbitals (20 atoms, 15 k-points, spin-polarised, light settings): 38 s on 4 vCPUs (AMD EPYC).", "Together these used 74 vCPU-minutes."]}}